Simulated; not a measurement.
{"formula": "C2H2CaO4", "space_group": "P4_32_12", "property": "band gap", "method": {"name": "HSE06, without phonons or spin–orbit coupling, but for the values that name the coupling", "program": "dft"}, "values": {"band_gap_eV": 6.49, "gap_type": "indirect", "valence_top_at": "Γ", "conduction_bottom_at": "M", "least_direct_gap_eV": 6.59, "least_direct_gap_at": "Γ", "band_gap_with_spin_orbit_eV": 6.49}, "structure": {"cell": {"a": 6.793, "c": 8.912}, "sites": [["Ca", "4a", 0.211, 0.211, 0], ["H", "8b", 0.1086, 0.6733, 0.1855], ["C", "8b", 0.1806, 0.701, 0.0766], ["O", "8b", 0.0552, 0.2784, 0.245], ["O", "8b", 0.1251, 0.7843, 0.4612]], "relaxed_in": "r²SCAN+rVV10", "starting_structure": "a measured one from the Crystallography Open Database"}, "ground_state": {"method": "r²SCAN+rVV10", "program": "dft", "energy_above_hull_meV_per_atom": 147, "band_gap_eV": 5.12, "magnetic_order": "none"}, "notes_on_the_results": {"notes": ["Spin–orbit coupling doesn't change the gap in r²SCAN on this structure, and so is taken not to change HSE06's."], "on_the_method": {"known_error": "In our tests on 19 crystals other than halides to which it gave over 6 eV, HSE06 missed the measured gap, mostly an edge of absorption, by 0.65 eV on average, and was usually too narrow."}}, "run_times": {"this_property": ["HSE06 single point with band energies (36 atoms, 3×3×3 k-mesh, bands at 6 k-points): 51 s on 16 vCPUs (AMD EPYC).", "r²SCAN single point (36 atoms, 36 k-points): 18 s on 4 vCPUs (AMD EPYC).", "r²SCAN single point (36 atoms, 96 k-points): 14 s on 16 vCPUs (AMD EPYC).", "r²SCAN single point with band energies, 2 runs (36 atoms, 36 k-points): 16 s (bands at 20 k-points) and 19 s (bands at 42 k-points) on 16 vCPUs (AMD EPYC).", "r²SCAN+SOC single point with band energies (36 atoms, 36 k-points, with a search for the band edges over many further k-points): 1.7 min on 16 vCPUs (AMD EPYC).", "Together these used 56 vCPU-minutes.", "Of these, the runs added for a study of the band edges with spin–orbit coupling (methods run: r²SCAN, r²SCAN+SOC) used 42 vCPU-minutes.", "A calculation may also rest on runs that weren't added for it."]}}